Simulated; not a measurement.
{"what": "Modifying a surface, as before an etch: added HF, on bare monoclinic WO₃(001)", "coverage": "3 HF molecules in the cell, which is 2.8 per nm², or 3/2 for each (1×1) cell of the unreconstructed face", "series": "The coverage changes, through 1, 2, 3, 4 and 6 in the cell.", "method": "Plane-wave PAW DFT in our DFT code, with a smooth cutoff centred on 570 eV, a Γ-centred 2×2 mesh, a dipole correction, and Gaussian smearing of 0.02 eV, extrapolated to zero. Slabs and gases were relaxed in r²SCAN+rVV10. RPBE, rev-vdW-DF2 and HSE06 are single points on the r²SCAN+rVV10 structures and lattice, and of those only rev-vdW-DF2 has dispersion. The cell keeps the untreated lattice, so a modified layer can be strained. Energies have no zero-point, thermal or spin–orbit terms, and none is a barrier. Each slab's energy had a search for lower electronic states, spin-polarised ones included (a lighter one in HSE06). Each gas is the lowest of a few shapes, in each functional's own lowest spin, which needn't be the measured ground state.", "starting_surface": "W₃₂O₉₆, over 108.5 Å². The slab was cut from the bulk crystal, with 4 layers of octahedra, of which the lowest 2 are held. Half of the outer W keep their upright O. Its back is bare and relaxed. The crystal's relaxed lattice is up to 2.5% from the measured one (Acta Cryst. B 25, 1420), and the slab's W planes lie 3 to 4% further apart than in that relaxed crystal.", "search": "Basin hopping with short anneals, on the learned potentials PET-MAD-XS and PET-MAD-S (1.6), which have no spin, tried 5,009 structures, with the added atoms on the surface, in its bonds and beneath it. The lowest structures with other added elements were also tried here, first on a learned potential. The structure shown was missed by this coverage's own search, and made from the lowest with another element in the added one's place. The surface's own atoms could move, but none was added or lost. A structure didn't count if a molecule had come off (but for a hydride that hydrogen bonds hold), if two like added atoms had bonded, if one lay among the held atoms, or if it stood over 6 Å above the starting top. DFT calculated 17 of them and relaxed 13, with PET-MAD-S choosing the optimiser's steps. The lowest in this cell needn't be the real surface's form, nor one that it can reach.", "known_errors": "This surface's values haven't been checked against measurements. On elemental metals, r²SCAN+rVV10 overbound 14 measured adatoms by a mean 12% of their bonds (0.41 eV), and RPBE erred by 5%. Against nine measured enthalpies of reactions among main-group gases, the bare electronic energies were off by a mean 2% (0.16 eV) in r²SCAN+rVV10, 8% in RPBE, 5% in rev-vdW-DF2 and 2% in HSE06. Against four of tungsten's fluorides, which also lack spin–orbit coupling, r²SCAN+rVV10 overbound by a mean 7% (0.9 eV). Removal energies haven't been checked against measurements, and aren't etch rates. They can jump by several eV between coverages, with how well the hole heals. Of about 1,600 whose remaining atoms another calculation also reached, a fifth were over 10% lower with the rest in its lowest known form. RPBE's removal energies can be far below the others'. In one test each on Si, TiN and HfO₂, relaxing the slabs in RPBE at its own volume raised them by 1, 5 and 19% (up to 0.65 eV), which closed under a fifth of that difference. A second search, twice as hard and from another seed, ended over 0.05 eV a cell above or below the first in 3 of 78 plain overlayers, and in 33 of 76 rebuilt layers. Those 33 differed by a median 3% of the mean reaction energy (0.04 eV), and four by over 10%. On the same structures and one k-point, VASP differed from our DFT code by a mean 0.7% in both 173 reaction energies (0.01 eV) and 100 removal energies (0.03 eV).", "lowest_structure_in_r²SCAN+rVV10": "The added atoms lie on the surface, and break none of its back bonds. Still whole: 0 of the 3 HF. Formed, and still on the surface: 1 H₂O (1 bonded to an atom of the surface).", "reaction_energies_eV (negative is downhill)": [{"reaction": "HF(g) → HF(surface, split or whole)", "mean_from_the_starting_surface": {"r²SCAN+rVV10": -1.05, "RPBE": -0.16, "rev-vdW-DF2": -0.84, "HSE06": -0.59}, "methods_on_its_sign": "they agree", "mean_from_2_to_3_in_the_cell": {"r²SCAN+rVV10": -1.0, "RPBE": -0.08, "rev-vdW-DF2": -0.78, "HSE06": -0.54}}], "taking_off_an_atom": {"about": "The energy to take one atom of the surface into the gas, alone or with ligands from within 5 Å. PET-MAD-S ranked up to 12 unlike atoms that have enough within that reach, mostly with only their own and the nearest others, and DFT relaxed what the easiest of those left behind. That had no further search, so each value is an upper bound on its reaction's energy in this cell. A lone atom was taken from a modified site. Bonds and moves are net changes, since a like atom can drop into the hole. Only these products were tried.", "from_this_surface": [{"leaves_as": "WO₂F₂(g)", "its_unpaired_electrons_in_r²SCAN+rVV10": 0, "energy_eV": {"r²SCAN+rVV10": 4.35, "RPBE": 1.18, "rev-vdW-DF2": 3.62, "HSE06": 2.84}, "methods_on_the_sign": "they agree", "bonds_cut": {"W–O": 5, "O–H": 1, "W–F": 2}, "net_bonds_gained_by_the_rest": {"O–H": 1}, "its_ligands": "It had 2 of its 4 ligands, and took 2 from other atoms.", "atoms_tried": 6, "largest_move_of_the_rest_Å": 2.13, "with_the_rest_in_its_lowest_known_form": {"about": "Another calculation reached a lower structure of the remaining atoms, by taking WO₂F₂ off the surface with added HF (3 in the cell), in another structure of that surface. Getting there from this one may take several hops, which weren't calculated.", "energy_eV": {"r²SCAN+rVV10": 4.19, "RPBE": 1.01, "rev-vdW-DF2": 3.44, "HSE06": 2.67}}}, {"leaves_as": "H₂O(g)", "its_unpaired_electrons_in_r²SCAN+rVV10": 0, "energy_eV": {"r²SCAN+rVV10": 1.31, "RPBE": 0.4, "rev-vdW-DF2": 1.11, "HSE06": 0.89}, "methods_on_the_sign": "they agree", "bonds_cut": {"W–O": 1}, "its_ligands": "It had 2 of its 2 ligands already.", "atoms_tried": 12, "largest_move_of_the_rest_Å": 0.39}]}, "the_modified_layer": {"about": "All in r²SCAN+rVV10, as means over each group. For the surface's own atoms, two numbers are the values before and after the modification. Bonds are judged by distance. A back bond joins two of the starting surface's atoms, other than H and terminal groups, and counts as broken once it's 25% longer or another atom has gone into it. ICOHP (more negative for a stronger covalent bond, and not a bond energy) and the bond order ICOBI come from our DFT code's own, still provisional projection, and compare only between bonds of the same elements. Bader's charges are left out where their basins are in doubt. Löwdin's depend on the projection, and show only trends.", "added_atoms": [{"atoms": "3 F, bonded to 1 W", "height_over_those_Å": 1.87, "Bader_charge_e": -0.66, "Löwdin_charge_e": -0.46, "F–W": {"length_Å": 1.917, "range_Å": [1.88, 1.98], "ICOHP_eV": -5.63, "ICOBI": 0.63}}, {"atoms": "3 H, bonded to 1 O", "height_over_those_Å": 0.24, "Bader_charge_e": 0.65, "Löwdin_charge_e": 0.44, "H–O": {"length_Å": 0.98, "ICOHP_eV": -9.12, "ICOBI": 0.73}}], "lowest_and_highest_added_atom_over_the_starting_top_Å": [-0.54, 0.04], "mean_distance_to_the_nearest_like_added_atom_Å": {"F": 4.19, "H": 2.98}, "the_surface's_atoms": [{"atoms": "1 O, bonded to 1 H of the added atoms", "rise_Å": -0.33, "Bader_charge_e": [-0.8, -1.09], "change_of_Löwdin_charge_e": -0.18}, {"atoms": "1 O, bonded to 2 H of the added atoms", "rise_Å": -0.23, "Bader_charge_e": [-0.79, -1.21], "change_of_Löwdin_charge_e": -0.26}, {"atoms": "3 W, bonded to 1 F of the added atoms", "rise_Å": -0.14, "Bader_charge_e": [3.12, 3.22], "change_of_Löwdin_charge_e": 0.04, "back_bonds_an_atom": {"before": 5.0, "kept": 5.0}, "kept_back_bonds": {"to": "O", "length_Å": [1.903, 1.905], "ICOHP_eV": [-7.01, -7.02], "ICOBI": [0.899, 0.9]}}], "broken_back_bonds_in_the_cell": 0}, "levels_eV": {"about": "The edges are the highest filled and lowest empty levels on the mesh, from the vacuum over the top face. The whole slab's are often states of its untreated back, so the upper half's take only levels with a third or more of their weight above about the starting slab's middle, and can jump by 1 eV or more as a level crosses that share. They are a thin slab's, which may be surface states, and aren't the bulk's ionisation energy or electron affinity.", "edges": {"r²SCAN+rVV10": {"before": {"whole_slab": [-8.25, -6.91], "upper_half": [-8.25, -6.83]}, "after": {"whole_slab": [-8.39, -7.04], "upper_half": [-8.43, -6.32]}}, "HSE06": {"before": {"whole_slab": [-9.0, -6.79], "upper_half": [-9.0, -6.71]}, "after": {"whole_slab": [-9.18, -6.96], "upper_half": [-9.22, -6.21]}}}, "rise_of_the_vacuum_level_over_the_held_atoms'_potential": {"r²SCAN+rVV10": 0.12, "RPBE": 0.12, "rev-vdW-DF2": 0.1, "HSE06": 0.16}}, "other_structures": {"others_that_r²SCAN+rVV10_relaxed_to_within_0.01_to_0.2_eV_a_cell": 4, "some_with_other_sites_or_bonds (which needn't be the next lowest)": [{"r²SCAN+rVV10_energy_above_this_one_eV_a_cell": 0.24, "added_atoms": "3 H bonded to 1 O; 2 F bonded to 1 W; 1 F bonded to 2 W, with at least one of those over 0.6 Å above it. Broken bonds of the surface's own: 1."}]}, "structure": {"about": "Relaxed in r²SCAN+rVV10, in Cartesian Å, and without its 100 deepest atoms.", "cell": [[10.416, 0.0, 0.0], [-0.042, 10.416, 0.0], [0.0, 0.0, 35.0]], "added": ["H 3.36 7.11 17.89", "H 4.91 7.33 17.88", "H 7.95 2.36 17.68", "F 6.48 8.61 17.59", "F 9.29 1.42 17.35", "F 9.81 6.14 17.30"], "others": ["O 1.34 3.49 17.68", "O 4.21 6.71 17.61", "O 1.78 8.24 17.58", "O 7.16 2.95 17.50", "O 3.26 2.34 16.09", "W 1.80 3.49 16.06", "O 5.38 4.64 16.06", "O 2.83 10.25 16.06", "O 0.11 9.87 16.04", "W 1.60 8.85 15.99", "O 2.82 5.07 15.99", "O 8.03 5.01 15.88", "O 7.90 10.27 15.88", "O 8.40 7.65 15.85", "W 6.87 3.66 15.84", "W 7.00 8.73 15.79", "O 5.31 9.84 15.52", "O 5.79 7.20 15.46", "O 0.67 2.02 15.43", "W 9.52 1.07 15.41", "W 9.69 6.07 15.41", "W 4.22 6.23 15.38", "O 5.71 2.05 15.36", "O 0.28 4.58 15.35", "W 4.31 0.90 15.31", "O 3.14 7.66 15.30", "O 0.59 7.31 15.26", "O 8.36 2.45 15.19"]}, "run_times": ["r²SCAN+rVV10 relaxation of the starting surface in our DFT code, with other functionals' single points (128 atoms): 674 s on 16 vCPUs (AMD EPYC).", "r²SCAN+rVV10 relaxations of a gas in our DFT code, with other functionals' single points, 3 runs (2 to 5 atoms): 364 to 1,851 s each on 8 vCPUs (AMD EPYC, Intel Xeon).", "relaxations with the treatment undone, on the learned potential PET-MAD-S (1.6): 77 s on 16 vCPUs (AMD EPYC 9755).", "HSE06 single points in our DFT code, from r²SCAN+rVV10's states, 2 runs (128 to 134 atoms): 51 to 134 s each on one H100.", "basin hopping on the learned potentials PET-MAD-XS and PET-MAD-S (1.6), 2 runs (134 atoms): 1,689 to 2,194 s each on 16 vCPUs (AMD EPYC).", "r²SCAN+rVV10 relaxations of a coverage's candidates in our DFT code, with other functionals' single points, 2 runs (134 atoms): 1,292 to 3,213 s each on 16 vCPUs (AMD EPYC, Intel Xeon 6975P-C).", "relaxations with a learned potential, and not DFT, 2 runs (134 atoms): 2 s each on one shared H100.", "r²SCAN+rVV10 relaxations of the surfaces that products leave behind, in our DFT code, with other functionals' single points (131 atoms): 3,402 s on 16 vCPUs (Intel Xeon 6975P-C)."]}